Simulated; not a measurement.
{"formula": "Tb2S3", "space_group": "Pnma", "property": "doping limits", "method": {"name": "r²SCAN supercells of the charged native defects, at one k-point, corrected for their size, and set against HSE06's band edges", "program": "VASP 6.6.1, with our DFT code for the band edges and the permittivity, and pydefect 0.10.1 for the correction", "known_error": "Where two crystals' limits differed by 0.75 eV or more, the one with the lower value had reached the higher measured carrier density in 26 of 26 p-type pairs, mostly against three oxides, and 36 of 47 n-type ones, and in wide gaps the limits can be too hopeful by 0.7 eV or more."}, "notes": ["The limits are from vacancies of Tb and S; interstitial Tb and S; the antisites S on Tb and Tb on S. Net charges are in brackets, with any spin. With its electrons paired, each is taken at its usual charges, or, if it has none, at growing charges of both signs, up to one that is too great for it, and beyond 4 only as far as its ions' full charges lead. Unpaired electrons are tried where one of those states has a level for them. A listed state needn't be the defect's stable one anywhere in the gap, and at a high charge may include carriers that the host traps beside it. The supercell has 60 atoms, and its images lie 10.5 Å apart. There, at one mean-value k-point, away from Γ, VASP relaxed 71 defect structures with PBEsol, and then, with r²SCAN, each defect's best at each charge that it held. A relaxation stops, often at its first step in the second functional, once it is predicted to gain under 4 meV more in the first or 8 meV in the second, and that gain is counted. One that runs out of steps may have up to 50 meV left. The size correction (after Kumagai and Oba) uses a static permittivity of 16.9 to 18.4 by axis.", "A limit is the Fermi level at which the first of these native defects costs nothing, and says nothing of whether a dopant dissolves or is shallow.", "The remaining notes are on the crystal's structure and ground state.", "Tb is calculated as trivalent, with its 4f electrons held in the core, so their moment and levels are left out. Its PAW file is pslibrary's, regenerated with an added f projector that was set by agreement with VASP."], "structure": {"cell": {"a": 10.676, "b": 3.886, "c": 10.503}, "sites": [["Tb", "4c", 0.01, 0.25, 0.1866], ["Tb", "4c", 0.1919, 0.25, 0.504], ["S", "4c", 0.1193, 0.25, 0.9444], ["S", "4c", 0.2724, 0.25, 0.1961], ["S", "4c", 0.454, 0.25, 0.8731]], "relaxed_in": "r²SCAN", "starting_structure": "a calculated one from the Materials Project"}, "values": {"host_band_gap_eV": 1.32, "p_type_limit_above_valence_band_eV": 0.08, "n_type_limit_below_conduction_band_eV": -1.52, "growth_for_these_limits": "the best for each doping"}, "ground_state": {"method": "r²SCAN", "program": "our DFT code", "energy_above_hull_meV_per_atom": 0, "magnetic_order_without_4f_moments": "none"}, "notes_on_the_results": {"notes": ["Aligned by the mean electrostatic potential, HSE06's valence-band top lies 0.35 eV below r²SCAN's, and its conduction-band bottom 0.08 eV above r²SCAN's, whose gap is 0.90 eV with the supercell's settings. The 4f electrons of Tb are held in the core, so any band edge, level or trapping that they would bring is left out. The chemical potentials are bounded by the crystal's competing phases, calculated in our DFT code with r²SCAN at 0 K. Any lower form of its own formula is ignored.", "p-type limit: 0.08 eV, counted from the valence-band top into the gap. With the Fermi level there, the S vacancy (2+) costs nothing. By HSE06's edges that is too near the edge to tell whether p-type doping is hindered. This is in the growth that favours p-type doping most, with chemical potentials, counted from the elements at 0 K, of −5.96 eV for Tb and −0.04 eV for S, in equilibrium with solid TbS₂ from the Materials Project.", "In that growth, with the Fermi level at the valence-band top, the formation energies, in the order in which the donors would pin it, are −0.16 eV for the S vacancy (2+), 2.95 eV for Tb on S (5+), 2.83 eV for interstitial Tb (3+), 1.31 eV for S on Tb (+), 6.56 eV for Tb on S (4+, spin 1/2) and 7.57 eV for Tb on S (3+). Around the S vacancy (2+), its 5 nearest Tb (at first 2.80 to 3.35 Å away) move about 0.2 Å outwards, and its nearest S (at first 3.11 Å away) moves about 0.45 Å inwards.", "n-type limit: −1.52 eV, counted from the conduction-band bottom into the gap, and so inside the band. Only with the Fermi level there would the Tb vacancy (3−) cost nothing. This is in the growth that favours n-type doping most, with chemical potentials, counted from the elements at 0 K, of −2.21 eV for Tb and −2.54 eV for S, in equilibrium with solid Tb₅S₇ from the Materials Project.", "In that growth, with the Fermi level at the conduction-band bottom, the formation energies, in the order in which the acceptors would pin it, are 4.55 eV for the Tb vacancy (3−), 7.94 eV for S on Tb (3−), 5.69 eV for interstitial S (2−), 7.39 eV for S on Tb (2−, spin 1/2), 5.59 eV for interstitial S (−, spin 1/2) and 6.88 eV for S on Tb (−). Where a defect costs more at a greater charge, by these energies it never takes that charge with the Fermi level in the gap. Around the Tb vacancy (3−), its 8 nearest S (at first 2.83 to 3.35 Å away) move about 0.1 Å outwards.", "S on Tb (3+) and S on Tb (2+) are left out, since each doesn't hold that charge here, and takes electrons from the valence band or from distant atoms. Tb on S (+), Tb on S (2+), the S vacancy (2−), the S vacancy (−), S on Tb (5−), S on Tb (4−) and Tb on S (−) are left out, since each doesn't hold that charge here, and gives electrons to the conduction band or to distant atoms. Whether a defect holds a charge was tested only in PBEsol or r²SCAN, so a state that is left out might be held with the Fermi level between r²SCAN's band edge and HSE06's. Both limits lie beyond r²SCAN's own band edges, so such a state could pin the Fermi level sooner. Far inside a band, a charge state that wasn't calculated can form first. So may one that the defect doesn't hold at the band's edge. Such a limit can therefore be too hopeful, by up to about 1 eV.", "The remaining notes are on the crystal's structure and ground state.", "At its size, the gap in r²SCAN is typically 20 to 40% too narrow, by our tests, and can be under half the real one."]}, "run_times": {"this_property": ["Our DFT code, r²SCAN single point (20 atoms, 24 k-points): 10 s on 4 vCPUs (AMD EPYC).", "Our DFT code, HSE06 single point (20 atoms, 32 k-points): 84 s on 32 vCPUs (AMD EPYC).", "Our DFT code, r²SCAN single point with band energies (20 atoms, 48 k-points, bands at 4 k-points): 20 s on 4 vCPUs (AMD EPYC).", "Our DFT code, r²SCAN DFPT Γ-point phonons, permittivity and Born charges with their ground state (20 atoms, 72 k-points, 432-point k-mesh for the field's response in a reduced basis): 13 min on 16 vCPUs (AMD EPYC).", "pydefect, finite-size charge corrections, 84 runs: 2 to 4 s each on 4 vCPUs, summing to 3.8 min.", "Its runs, timed or not, include those on the perfect crystal, and any on an element, but not those behind its hull of competing phases."]}}